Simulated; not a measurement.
{"formula": "CsZnInAs2", "space_group": "C2/m", "property": "electric field gradients and quadrupole couplings", "method": {"name": "r²SCAN+rVV10", "program": "dft", "known_error": "In our tests on 74 crystals, 83 quadrupole couplings of various elements lay typically 10% from the measured ones, and within 25% four times in five, though small ones can be far off."}, "notes": ["The gradients are for atoms at rest. Vzz is the tensor's principal value of largest size. A coupling is the size of eQVzz/h, for the isotope's tabulated quadrupole moment Q (Stone, IAEA, INDC(NDS)-0833, 2021). A site's number counts its element's sites in the structure's order.", "Spin–orbit coupling is left out, which can move the gradients at and beside In. In our tests it moved some heavy elements' by next to nothing, and Bi's in Bi₂Se₃ by over half."], "caution": "The crystal's structure or ground state is in some doubt; see the notes after the results.", "structure": {"cell": {"a": 13.815, "b": 4.29, "c": 10.262, "beta": 98.56}, "sites": [["Cs", "4i", 0.1554, 0, 0.1619], ["Zn", "4i", 0.1759, 0, 0.5724], ["In", "4i", 0.4544, 0, 0.3221], ["As", "4i", 0.1244, 0, 0.8006], ["As", "4i", 0.3631, 0, 0.5554]], "relaxed_in": "r²SCAN+rVV10", "starting_structure": "a calculated one from the Alexandria database"}, "values": {"sites": {"Cs": {"Vzz_1e21_V_per_m2": 7.39, "asymmetry": 0.63, "isotope": "133Cs", "quadrupole_coupling_size_MHz": 0.613, "highest_NQR_line_MHz": 0.126}, "Zn": {"Vzz_1e21_V_per_m2": 4.39, "asymmetry": 0.45, "isotope": "67Zn", "quadrupole_coupling_size_MHz": 12.9, "highest_NQR_line_MHz": 3.75}, "In": {"Vzz_1e21_V_per_m2": 14.2, "asymmetry": 0.15, "isotope": "115In", "quadrupole_coupling_size_MHz": 265, "highest_NQR_line_MHz": 44.1}, "As1": {"Vzz_1e21_V_per_m2": 7.91, "asymmetry": 0.72, "Vzz_axis": "along b", "isotope": "75As", "quadrupole_coupling_size_MHz": 59.4, "highest_NQR_line_MHz": 32.2}, "As2": {"Vzz_1e21_V_per_m2": 7.01, "asymmetry": 0.57, "Vzz_axis": "towards a neighbouring In", "isotope": "75As", "quadrupole_coupling_size_MHz": 52.7, "highest_NQR_line_MHz": 27.8}}}, "ground_state": {"method": "r²SCAN+rVV10", "program": "dft", "energy_above_hull_meV_per_atom": 3, "magnetic_order": "none"}, "notes_on_the_results": {"notes": ["By Löwdin's projections, As1's p orbital along the axis of Vzz holds 1.17 electrons, and the two across it 1.38 each on average; As2's p orbital along the axis of Vzz holds 1.31 electrons, and the two across it 1.44 each on average. These counts move charge from anions to cations, so they compare only between sites with like neighbours, and to about 0.03 electron. In our tests such counts followed large changes of a gradient, but not always those of about 10%.", "The remaining notes are on the crystal's structure and ground state.", "At its size, the gap in r²SCAN+rVV10 is typically 20 to 40% too narrow, by our tests, and can be under half the real one."]}, "run_times": {"this_property": ["r²SCAN+rVV10 single point with electric field gradients (10 atoms, 144 k-points): 13 s on 16 vCPUs (Intel Xeon).", "r²SCAN+rVV10 single point (10 atoms, 144 k-points): 25 s on 16 vCPUs (Intel Xeon).", "Together these used 10 vCPU-minutes."]}}